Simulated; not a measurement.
{"material": "amorphous Ge₃₂Sb₁₆Se₃₁Te₂₁", "nominal_atomic_percent": {"Ge": 32.0, "Sb": 16.0, "Se": 31.0, "Te": 21.0}, "how_its_cells_were_made": "A learned potential (a NEP) cooled 6 melts of about 100 atoms (starting temperature 1200 K) at 0.7 K/ps, under 0.3 GPa, and another, PET-MAD, annealed them. VASP, in r²SCAN+rVV10 without spin, then relaxed each glass's atoms and volume at 0 K. The melts were cooled under a load, which was chosen to bring six trial glasses near their measured densities. So fast a quench leaves more disorder than a real glass has, and the composition may really crystallise or unmix.", "cell": "Number 5 of 6. One cell's values scatter about the glass's.", "atoms_in_the_cell": {"Ge": 32, "Sb": 16, "Se": 31, "Te": 21}, "structure": {"method": "A learned potential's quench, last relaxed in r²SCAN+rVV10 by our DFT code.", "cubic_cell_side_angstrom": 14.349, "positions_angstrom": {"Ge": [[2.23, 3.0, 3.88], [2.14, 10.7, 14.03], [0.16, 7.22, 0.26], [1.0, 3.94, 13.09], [1.13, 4.89, 10.82], [11.44, 9.98, 10.57], [0.64, 7.22, 4.16], [13.42, 11.02, 6.99], [10.33, 7.77, 4.44], [6.49, 8.57, 6.26], [8.39, 4.31, 3.16], [5.6, 4.74, 9.53], [7.95, 10.59, 3.58], [9.12, 4.4, 11.03], [13.44, 1.63, 10.61], [2.69, 8.88, 7.14], [1.43, 8.5, 12.91], [14.13, 9.77, 2.88], [3.02, 3.52, 0.31], [9.17, 0.31, 4.9], [11.81, 3.72, 4.53], [5.53, 9.07, 10.39], [11.46, 11.9, 4.12], [6.85, 2.79, 1.88], [3.11, 2.41, 7.79], [0.17, 12.23, 9.14], [4.02, 6.15, 0.95], [9.4, 5.55, 7.11], [7.12, 7.45, 1.75], [10.92, 1.16, 10.93], [0.76, 4.67, 5.05], [5.52, 8.82, 13.47]], "Sb": [[0.28, 13.96, 3.98], [2.76, 0.08, 11.99], [2.34, 13.7, 1.95], [7.36, 0.94, 9.09], [9.17, 6.72, 12.38], [12.31, 6.01, 3.29], [11.34, 2.47, 0.71], [4.52, 5.58, 5.73], [8.34, 0.28, 13.29], [8.25, 8.28, 10.18], [5.69, 13.34, 1.87], [10.27, 13.01, 8.48], [0.7, 7.67, 10.31], [4.7, 12.44, 11.06], [3.56, 11.42, 7.38], [9.32, 3.39, 5.47]], "Se": [[10.11, 4.11, 8.88], [13.44, 3.39, 6.22], [10.85, 3.29, 12.2], [0.48, 0.3, 9.08], [1.65, 6.26, 1.94], [7.35, 6.62, 7.77], [7.55, 12.48, 0.2], [4.45, 11.09, 13.59], [1.42, 2.22, 1.74], [7.27, 6.36, 3.88], [13.77, 3.79, 9.58], [0.01, 1.76, 12.85], [11.08, 7.13, 6.76], [8.96, 1.5, 1.35], [1.21, 12.95, 13.73], [12.12, 1.76, 3.13], [2.27, 4.92, 6.95], [13.43, 5.28, 13.77], [2.21, 10.75, 2.03], [3.53, 7.27, 12.94], [10.66, 10.42, 8.32], [12.77, 8.58, 1.01], [9.34, 12.53, 3.19], [8.6, 9.78, 5.68], [2.5, 11.27, 9.81], [8.66, 9.27, 1.67], [4.29, 4.21, 3.48], [5.73, 11.35, 3.68], [12.05, 9.7, 4.77], [5.0, 8.51, 1.67], [8.19, 13.41, 6.88]], "Te": [[11.1, 14.06, 13.27], [4.49, 1.31, 13.81], [8.04, 12.97, 10.67], [1.12, 11.54, 5.2], [3.17, 8.15, 4.68], [3.3, 3.44, 10.38], [3.91, 7.37, 8.98], [6.89, 3.02, 11.31], [12.95, 12.17, 2.04], [13.24, 11.66, 11.39], [12.16, 7.46, 10.61], [5.71, 3.23, 7.2], [10.31, 5.21, 1.49], [4.69, 0.09, 8.85], [0.13, 8.36, 7.24], [6.98, 5.71, 14.08], [6.23, 10.53, 8.23], [2.86, 0.73, 5.01], [12.01, 13.59, 6.05], [6.54, 0.91, 3.91], [9.4, 10.19, 12.18]]}}, "density": {"method": "The volume that VASP's r²SCAN+rVV10 gave after the learned potential's quench.", "known_error": "It was about 4% under the measured density in 32 chalcogenide glasses and films.", "g_per_cm3": 5.28}, "thermal_conductivity": {"method": "Calculated by the harmonic theory of Allen and Feldman, in r²SCAN+rVV10 without spin, by our plane-wave PAW DFT code. That relaxed the cell's atoms again at its volume, to 0.003 eV/Å, and found its force constants by perturbation theory, at 300 eV and Γ. They were interpolated to 4×4×4 wavevectors, with the long-ranged forces of the Born charges. A mode's diffusivity sums its couplings to the others by the heat flux, and we gave that sum's delta function a Gaussian's standard deviation of 0.35 meV, which is four spacings of the lower half of the modes. The modes have Bose–Einstein statistics, and the structure is frozen at every temperature. Anharmonicity, the long free paths of sound waves, any electrons' heat and a film's interfaces are left out.", "known_error": "It usually reads low, and it failed its check on changes. For about 35 chalcogenide glasses and films at room temperature, it gave a median of about 0.75 of the measured value, and 0.6 to 1.15 for eight in ten. Most bulk selenides read about 0.7, as did Ge₂Sb₂Te₅, the best-measured film, while one laboratory's films and two Te-rich glasses mostly read high. It followed the changes among bulk Ge–Ga–Se glasses, but among like tellurides it did worse than assuming none. Other temperatures are unchecked, and many such glasses soften or crystallise below 600 K.", "at_300_k_w_per_m_k": 0.193, "along_x_y_and_z_at_300_k_w_per_m_k": [0.189, 0.201, 0.188], "by_temperature_w_per_m_k": {"100 K": 0.177, "150 K": 0.186, "200 K": 0.19, "250 K": 0.192, "300 K": 0.193, "400 K": 0.194, "500 K": 0.194, "600 K": 0.194}}, "dielectric_response": {"method": "Perturbation theory in r²SCAN+rVV10 by our DFT code, on one shifted k-point, with the ions' part from the harmonic modes at Γ. One soft mode can dominate that part in a cell.", "known_error": "These weren't checked against measurements, and defect levels in a quenched cell's gap can inflate them. In 99 chalcogenide cells the electronic constant was a median 6% above that of a method in VASP, and the static one 9%. In this cell, the program warned that the k-points may be too few for this response.", "electronic_dielectric_constant": 15.5, "static_dielectric_constant": 35.7, "mean_born_charges_e": {"Ge": 2.17, "Sb": 2.72, "Se": -2.28, "Te": -2.02}}, "run_times": ["r²SCAN+rVV10 relaxation, perturbation theory with a field and Allen–Feldman sums in our DFT code (100 atoms): 1,136 s on 16 vCPUs (AMD EPYC)."]}